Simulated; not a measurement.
{"formula": "Ce2NSBr2", "space_group": "Pmc2_1", "property": "Bader charges", "method": {"name": "r²SCAN+rVV10, with Bader's analysis of the density", "program": "our DFT code", "known_error": "In our tests on over 100 crystals, our DFT code's and VASP's mean charges of an element differed by 0.01 e in the median, and by about 0.3 e at most, in perchlorates, where our DFT code's match a calculation with all the electrons."}, "notes": ["Sites are numbered by element in the order of the structure's list, and are given only where an element's atoms differ by 0.05 e or more.", "A Bader charge is not an oxidation state: in a salt it's usually smaller, and in an alloy it also counts how the atoms share the space.", "Our own script averages the atoms' charges, and gives any maximum of the density on a bond between two like atoms of a non-metal or metalloid to those atoms.", "The remaining notes are on the crystal's structure and ground state.", "r²SCAN leaves the 4f electron of trivalent Ce at the Fermi level, which can make an insulator a metal. A partly filled 4f shell has several states in r²SCAN, and a calculation can end in one that is up to 0.1 eV per atom above the lowest.", "Beside the open 4f shell of trivalent Ce, Eu or Yb, the gap in r²SCAN+rVV10 usually opens at the 4f levels, and was 4 to 8 times too narrow in our tests on five oxides.", "r²SCAN+rVV10 can choose the wrong magnetic order, or give one to a crystal that really has none."], "values": {"mean_charges_e": {"Ce": 1.97, "N": -1.47, "S": -1.2, "Br": -0.64}, "charges_of_unlike_sites_e": {"Ce1": 1.92, "Ce2": 2.03}, "mean_basin_volumes_Å3": {"Ce": 18.7, "N": 14.3, "S": 25.0, "Br": 37.6}}, "structure": {"cell": {"a": 3.967, "b": 10.654, "c": 7.211}, "sites": [["Ce", "2a", 0, 0.0735, 0], ["Ce", "2b", 0.5, 0.2274, 0.4011], ["N", "2a", 0, 0.1369, 0.3363], ["S", "2b", 0.5, 0.0625, 0.6959], ["Br", "2a", 0, 0.3995, 0.5678], ["Br", "2b", 0.5, 0.2961, 0.0134]], "relaxed_in": "r²SCAN+rVV10", "starting_structure": "a calculated one from the Alexandria database"}, "ground_state": {"method": "r²SCAN+rVV10", "program": "our DFT code", "energy_above_hull_meV_per_atom": 112, "magnetic_order": "antiferromagnetic"}, "run_times": {"this_property": ["Our DFT code, r²SCAN+rVV10 single point with Bader charges (24 atoms, 160 k-points, spin-polarised): 11 min on 16 vCPUs (Intel Xeon)."]}}